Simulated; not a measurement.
{"formula": "BaCu2Si", "space_group": "Pmmn", "property": "plasma frequency and Fermi velocity", "method": {"name": "r²SCAN", "program": "The DFT code and BoltzTraP2 26.3.1", "known_error": "In our tests on 28 metals, its plasma frequencies missed the measured ones by 13% in the median and were mostly too high, most of all in the magnets Fe and FeSn, at 1.7 and 2.6 times the measured."}, "notes": ["BoltzTraP2 interpolated the bands from 1384 irreducible k-points. The sums over the Fermi surface are at 300 K, without spin–orbit coupling. The plasma frequency is Drude's, unscreened. All electrons are taken to have one mean free path λ, which isn't calculated. Correlations that make electrons heavier are left out."], "values": {"plasma_frequency_eV": 3.22, "rms_fermi_velocity_1e5_m_per_s": 5.6, "resistivity_times_mean_free_path_1e-16_ohm_m2": 30.0, "lowest_plasma_frequency_eV": 1.86, "highest_plasma_frequency_eV": 4.07, "resistivity_times_mean_free_path_along_best_axis_1e-16_ohm_m2": 21.1, "resistivity_times_mean_free_path_along_worst_axis_1e-16_ohm_m2": 59.4}, "structure": {"origin_choice": 2, "cell": {"a": 4.203, "b": 6.619, "c": 6.073}, "sites": [["Ba", "2a", 0.25, 0.25, 0.099], ["Cu", "4e", 0.25, 0.0624, 0.5737], ["Si", "2b", 0.25, 0.75, 0.3583]], "relaxed_in": "r²SCAN", "starting_structure": "a calculated one from the Alexandria database"}, "ground_state": {"method": "r²SCAN", "program": "dft", "energy_above_hull_meV_per_atom": 6, "magnetic_order": "none"}, "notes_on_the_results": {"notes": ["The plasma frequency is 4.07 eV along a, 3.35 along b and 1.86 along c, with a root mean square of 3.22. On their own k-mesh, these sums have 0.27 states per eV and atom at the Fermi level.", "The resistivity times λ is 21.1 × 10⁻¹⁶ Ω m² along a, 28.0 along b and 59.4 along c, with a harmonic mean of 30.0.", "The remaining notes are on the crystal's structure and ground state.", "The crystal lies 6 meV per atom above another structure of this formula, one from Alexandria in space group P6_3/mmc."]}, "run_times": {"this_property": ["r²SCAN single point with band energies (8 atoms, 280 k-points, bands at 90 k-points): 19 s on 4 vCPUs (Intel Xeon).", "r²SCAN single point with band energies, 7 runs (8 atoms, 280 k-points): from 7 s (bands at 320 k-points) to 23 s (bands at 216 k-points) on 16 vCPUs, summing to 74 s.", "BoltzTraP2, band interpolation and Boltzmann transport, 4 runs (8 atoms): from 5 s (5 bands, 90 irreducible k-points) to 21 s (7 bands, 1,384 irreducible k-points) on 4 vCPUs (AMD EPYC), summing to 43 s.", "Together these used 24 vCPU-minutes."]}}